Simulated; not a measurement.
{"formula": "Zn3P2", "space_group": "P4_2/nmc", "property": "sound speeds, the Debye temperature, and rough estimates of the thermal conductivity", "method": {"name": "Christoffel's equation for sound, starting from the crystal as relaxed in BLYP", "program": "dft", "in_general": "The elastic constants, from strained cells in the ground state's own method, give the speeds and the Debye temperature. Cahill's model gives the conductivity of a glass, and Slack's formula a rough one for the crystal, with no scattering calculated and the anharmonicity guessed from Poisson's ratio. In our test on 51 measured crystals, with r²SCAN's elastic constants, Slack's was typically off by a factor of 2.6, either way. The ground state's own program gives the stresses. Our own scripts fit the elastic constants to them, and apply the published formulas."}, "caution": "Some of these results are doubtful; see the notes after them.", "structure": {"origin_choice": 2, "cell": {"a": 8.308, "c": 11.85}, "sites": [["Zn", "8g", 0.25, 0.0437, 0.1436], ["Zn", "8g", 0.25, 0.503, 0.4134], ["Zn", "8g", 0.25, 0.5428, 0.8486], ["P", "4c", 0.75, 0.25, 0.0106], ["P", "4d", 0.25, 0.25, 0.5031], ["P", "8f", 0.006, 0.994, 0.25]], "relaxed_in": "BLYP", "starting_structure": "a measured one from the Crystallography Open Database"}, "values": {"longitudinal_sound_speed_of_a_polycrystal_in_km/s": null, "shear_sound_speed_of_a_polycrystal_in_km/s": null, "Debye_mean_of_the_sound_speeds_in_km/s": null, "highest_sound_speed_in_any_direction_in_km/s": null, "lowest_sound_speed_in_any_direction_in_km/s": null, "acoustic_impedance_of_a_polycrystal_in_MRayl": null, "Debye_temperature_from_the_elastic_constants_in_K": null, "least_lattice_thermal_conductivity_at_300_K_by_Cahill's_model_in_W/(m_K)": null, "lattice_thermal_conductivity_at_300_K_by_Slack's_formula_in_W/(m_K)": null}, "notes_on_the_results": {"notes": ["Sound, from the elastic constants by the DFT code's BLYP: there are no speeds to give.", "Stiffness: a strain of about 1% moves atoms by up to 0.33 Å, too far for the stresses to be taken as linear in it, so there are no reliable elastic constants. The crystal is very soft along that motion, or unstable. Atoms of the site Zn2 move furthest, one of them roughly along a, under the strain ε₂ = −1%, ε₅ = +1.5% (x along a and y in the plane of a and b).", "A linear fit to the stresses all the same gives, in GPa, C₁₁ = 101, C₁₂ = 18.9, C₁₃ = 26.9, C₃₃ = 67.6, C₄₄ = 12.9, C₆₆ = 22.9 (atoms relaxed under strains of about 1%, x along a and y in the plane of a and b). Hill's mean of those gives a bulk modulus of 45.5 GPa and a shear modulus of 20.8 GPa. These numbers may be far off, and don't count as results."]}, "run_times": {"this_calculation": ["BLYP relaxation in a fixed cell for the elastic constants, 4 runs (40 atoms, 384 k-points): from 3.3 min (5 steps) to 15 min (10 steps) on 16 vCPUs, summing to 40 min."]}}